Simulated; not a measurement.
{"formula": "LiNpICl4", "space_group": "C2/m", "property": "magnetic ordering temperature, exchange couplings and magnons", "method": {"name": "r²SCAN+U (U = 1 eV on Np) fit to collinear orders' energies, with a classical Monte Carlo", "program": "The DFT code and UppASD 6.0.2", "known_error": "Our tests had too few crystals with such spins to give its error."}, "notes": ["These values belong to the calculated collinear order, which may well not be the real one, and another order would have others.", "The couplings are from the energies of collinear orders, with the relaxed crystal held. 16 runs were made, in cells of up to 28 atoms. The k-meshes have 12 to 24 points.", "The Curie–Weiss temperature is much rougher than an ordering temperature, and can have the wrong sign where couplings compete.", "With the same couplings, quantum spins S would have mean-field and Curie–Weiss temperatures (S + 1)/S times as large as these classical ones.", "With a U the couplings and magnons may still be too strong. Classical spins order too low, which can hide that in the temperature.", "The remaining notes are on the crystal's structure and ground state.", "The ground state's moments on neptunium are the spins alone, without the orbital moments that spin–orbit coupling brings. The real moments on neptunium, and their order, may be quite different, or they may vanish.", "r²SCAN+U can choose the wrong magnetic order, or give one to a crystal that really has none."], "caution": "Some of these results are doubtful; see the notes after them.", "values": {"neel_temperature_K": null}, "structure": {"cell": {"a": 11.294, "b": 8.721, "c": 11.303, "beta": 116.12}, "sites": [["Li", "4i", 0.1904, 0, 0.3402], ["Np", "4i", 0.4469, 0, 0.7789], ["I", "4i", 0.3003, 0, 0.9545], ["Cl", "4i", 0.2277, 0, 0.5654], ["Cl", "4i", 0.3963, 0, 0.3302], ["Cl", "8j", 0.0524, 0.2041, 0.2124]], "relaxed_in": "r²SCAN+U (U = 1 eV on Np)", "starting_structure": "a calculated one from the Alexandria database"}, "ground_state": {"method": "r²SCAN+U", "program": "dft", "energy_above_hull_meV_per_atom": 124, "magnetic_order": "antiferromagnetic", "kind_of_order_is_decided_in_this_method": false}, "notes_on_the_results": {"notes": ["Because of the f moments of Np, none of the figures below is given as a value.", "They are fitted to E = −Σ J e·e over pairs of unit vectors, so a positive J favours parallel spins. There are 7 couplings, out to 9.3 Å, which take in those of longer bonds. Of the couplings, 1 is too small to tell from none, and taken as none. The fit has no separate term for one bond within that reach, at 9.13 Å, so its coupling is either missing or taken in by others. The fit misses the energies by 0.00 meV per spin, where those energies span 2.1 meV per spin. The spins are Np 3.0 μB, by the orders' net moments. Spin–orbit coupling is left out, and the functional describes the f moments of Np badly, so what follows may be far from the truth.", "The chief couplings in meV, each with the first atom's number of such neighbours and how their spins lie: Np–Np +1.80 (1 at 4.60 Å, parallel), +0.01 (1 at 6.92 Å, parallel), −0.01 (4 at 7.13 Å, half opposed), 0.00 (2 at 7.34 Å, half opposed), −0.01 (2 at 7.79 Å, half opposed), −0.15 (2 at 8.72 Å, opposed).", "All of one atom's couplings add up to: Np +2.10 meV. In such a sum each counts as positive where it favours this order. In the model, parallel spins lie 0.33 meV per spin above this order, with the structure held.", "Cooled in UppASD, the model ends in a spiral or canted state, under 0.01 meV per spin below this order. That gain is 0.1% of the cooled state's energy. In that state the Np–Np pairs at 7.13 Å that are parallel in this order have a mean cosine of +0.17, and the Np–Np pairs at 7.13 Å that are opposed in this order have a mean cosine of −0.30. The gain is under twice what the fit misses its own energies by, so it doesn't show which state is really lower.", "In a classical Monte Carlo (UppASD) the cooled state orders at 0.59 K, against 8.1 K in mean field. That state isn't the collinear order that was calculated, but is nearly level with it and has no net moment either. In one direction its order has next to no stiffness, since its layers or chains are hardly coupled or since couplings cancel, and a lone layer or chain of such spins never quite orders. So the Monte Carlo's figure is only an estimate: the temperature at which the order spreads across the finite sample that was simulated, or across one of its layers. Whether and where the real crystal orders would depend on its anisotropy and on quantum fluctuations, which are left out. The Curie–Weiss temperature is +5.6 K for these classical spins.", "The remaining notes are on the crystal's structure and ground state.", "The magnetic order is undecided, since the lowest states are too close to rank with confidence.", "The gap depends on the order: in r²SCAN+U and on the same k-points, another state, with a net moment of 3.0 μB per formula unit, has a gap that is 0.06 eV narrower."]}, "run_times": {"this_property": ["r²SCAN+U single point, 14 runs (28 atoms, 12 k-points, spin-polarised): 32 s to 2.1 min each on 16 vCPUs (Intel Xeon), summing to 14 min.", "r²SCAN+U single point, 2 runs (14 atoms, 24 k-points, spin-polarised): 2.0 to 2.6 min each on 4 vCPUs (Intel Xeon).", "UppASD, classical Heisenberg Monte Carlo temperature scan with the model's ground state and spin waves (4 spins and 24 couplings per cell, supercells of some thousands of spins): 30 s on 16 vCPUs (Intel Xeon).", "Together these used 4.1 vCPU-hours."]}}